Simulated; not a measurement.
{"fragment": "CHCHC", "formula": "C3H2", "face": "C54-TiSi₂(131)", "about": "Part of a network of reactions for the thermal atomic layer deposition of TiSi2 on itself. The slab was cut from the crystal at rev-vdW-DF2's lattice (a = 4.805, b = 8.267, c = 8.541 Å), and is 7.5 Å thick, with its lowest 50% of atoms held and Si and Ti outermost. In rev-vdW-DF2 its surface energy is 10% above that of the lowest face that was tried, (111), at chemical potentials midway between those of the film's equilibria with its two neighbouring solids. In rev-vdW-DF2's tests of this slab with Cl, CO and an adatom, a finer k-mesh than the energies' moved an energy of adsorption by up to 0.01 eV (0.8%), a wider cell (where the site was the same) by 0.008 eV (0.5%), and more held layers by 0.01 eV (0.7%), where the percentages are of those energies' mean size. By rev-vdW-DF2's static energies this ending would take up more Si even at the film's Si-poor limit, so a lone fragment here binds to a face that would probably be partly covered. The film is taken to be this form of the crystal, though it may grow in another, or be amorphous.", "method": "Plane-wave PAW DFT. rev-vdW-DF2 made the structures and vibrations, from starts that learned potentials proposed, and r²SCAN+rVV10, optB88-vdW and RPBE are single points on those structures. optB88-vdW is close kin to rev-vdW-DF2, so their agreement shows little, and RPBE has no dispersion, so it binds large fragments too weakly. A star marks what is adsorbed. Each fragment is alone in its cell on a clean face, where a film that grows is crowded and rough. Energies are electronic, with no zero-point energy unless they say so. The slab is Ti24Si48, with its lowest 36 atoms held, in a cell of 1.11 nm² by 22.5 Å, with a dipole correction. Its k-mesh is 2×2 shifted for structures and 3×3 shifted for energies, which are extrapolated from a Gaussian smearing of 0.2 eV. Each energy had a search for lower electronic states. rev-vdW-DF2's also tested for a magnet, and the other methods have spin only where it found one. Free molecules and solids were relaxed in rev-vdW-DF2 too, in cells and meshes of their own, and each method has one cutoff for them and the slab. Atoms count as bonded within 1.22 times the sum of their covalent radii plus 0.1 Å, and hollows of different stacking aren't told apart. Wavenumbers are with the slab held still, so by the reduced mass the stretch of a bond to one of its atoms is too low, by up to about half where that atom is much the lighter.", "search": "The learned potential PET-MAD relaxed 112 starts, which were made by docking it at random sites. It then tried 64 changes to the lowest. Another learned potential relaxed 144 more starts. DFT relaxed 5 of the proposed structures.", "known_errors": ["Against 9 binding energies of H, O and small molecules on Ru, Rh and Ir, derived from measurements, the mean absolute error was 0.33 eV (29% of the mean size) in rev-vdW-DF2, 0.49 (43%) in r²SCAN+rVV10, 0.33 (29%) in optB88-vdW and 0.29 (25%) in RPBE. In rev-vdW-DF2, all of them were too strong. RPBE's error is mostly that of NH₃ and two alkanes, which it binds too weakly or not at all. In rev-vdW-DF2, 7 differences between them of over 0.2 eV (0.61 on average) were 25% off, and 100% had the right sign. So rev-vdW-DF2 missed our pass mark (0.2 eV and 25%, with differences under 50% off and 85% right in sign). Trends between faces are barely tested. No measured case had a halogen, a precursor or a large ligand, or was on Mo or a compound.", "A random 75 early fragments were searched again, about three times as hard and from another seed. In rev-vdW-DF2 that found a state over 0.1 eV lower (3% of a mean formation energy) in 6 of them, by at most 0.8 eV. The larger ones among them had had about 50 to 65 starts on PET-MAD, where later ones have 112."], "first_starts_that_became_something_else_on_PET-MAD": {"cyclo[CCHCH]*": 4}, "formation_energy_eV": {"reaction": "3 CH4(g) → CHCHC* + 5 H2(g)", "rev-vdW-DF2": 3.02, "r²SCAN+rVV10": 3.42, "optB88-vdW": 3.0, "RPBE": 4.06, "range": "1.06 eV, 31% of their mean size (0.42 eV without RPBE)", "signs": "agree"}, "in_rev-vdW-DF2": {"bonded": "C to 2 Si and 1 Ti; C to 1 Ti; C to 1 Si and 1 Ti", "bonds_to_the_slab_Å": {"C1–Ti(s)": [2.0], "C1–Si(s)": [2.01, 2.01], "C2–Ti(s)": [2.67], "C4–Si(s)": [1.86], "C4–Ti(s)": [2.34]}, "own_bonds_Å": {"C1–C2": 1.44, "C2–H3": 1.1, "C2–C4": 1.4, "C4–H5": 1.1}, "bader_charge_e": -2.33, "bader_charges_e": {"C1": -1.4, "C2": -0.09, "H3": 0.05, "C4": -0.93, "H5": 0.04}, "work_function_eV": {"clean": 4.38, "with_it": 4.35}, "d_band_centre_of_the_bonded_atoms_when_clean_eV": 0.95, "largest_move_of_a_slab_atom_Å": 0.26, "wavenumbers_cm-1": "206 312 344 359 456 523 667 703 824 1011 1158 1247 1364 2977 3016", "poses_and_their_eV_above_it_on_the_structures_mesh": [["C to 2 Si and 1 Ti; C to 1 Ti; C to 1 Si and 1 Ti", 0.0], ["C to 1 Si and 2 Ti; C to 1 Ti; C to 1 Si and 1 Ti", 0.13], ["C to 2 Si and 2 Ti; C to 1 Ti; C to 1 Si and 1 Ti", 0.15], ["C to 2 Si and 2 Ti; C to 1 Ti; C to 1 Si and 1 Ti", 0.19], ["C to 2 Si and 1 Ti; C to 1 Ti; C to 1 Si and 2 Ti", 0.28]], "structure_Å": "C1 0.00 0.00 0.76; C2 0.88 0.73 1.63; H3 1.39 0.16 2.42; C4 1.07 2.12 1.53; H5 1.55 2.68 2.33; Si(s) 1.36 -0.40 -0.67; Si(s) -1.33 0.87 -0.47; Ti(s) -0.81 -1.60 -0.13; Ti(s) 2.78 1.67 0.00; Si(s) 0.24 2.96 0.09"}, "run_times": ["a search for a fragment's poses with the learned potential PET-MAD (77 atoms): 595 s on 16 vCPUs (Intel Xeon).", "relaxations with a learned potential, and not DFT (77 atoms): 24 s on one shared H100.", "rev-vdW-DF2 relaxation of a slab, 6 runs (72 to 77 atoms): 31 to 207 s each on 16 vCPUs (AMD EPYC, Intel Xeon).", "rev-vdW-DF2 single point on a slab, with a search for lower electronic states, 3 runs (72 to 77 atoms): 17 to 267 s each on 16 vCPUs (AMD EPYC, Intel Xeon).", "r²SCAN+rVV10 single point on a slab, with a search for lower electronic states, 2 runs (72 to 77 atoms): 97 to 119 s each on 16 vCPUs (AMD EPYC).", "optB88-vdW single point on a slab, with a search for lower electronic states, 2 runs (72 to 77 atoms): 41 to 56 s each on 16 vCPUs (AMD EPYC, Intel Xeon).", "RPBE single point on a slab, with a search for lower electronic states, 2 runs (72 to 77 atoms): 38 to 47 s each on 16 vCPUs (Intel Xeon).", "rev-vdW-DF2 force constants of an adsorbate by finite differences in the DFT code (77 atoms): 386 s on 16 vCPUs (Intel Xeon)."]}